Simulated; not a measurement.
{"formula": "C14H12CuN6NiO2", "space_group": "C2/c", "property": "magnetic ground state among collinear orders", "method": {"name": "r²SCAN+rVV10", "program": "dft", "known_error": "On insulators without a U in our tests, it told rightly whether a magnet has a net moment or is an antiferromagnet in 124 of 135, missed measured ordered moments by 0.4 μB on average, and gave an order to 9 of 22 that really have none. Its competing phases and elements may have used any of our builds. Put on one zero, their energies agreed within 0.13 meV per atom in nine of ten, but about one magnetic run in fifty ended in another state."}, "notes": ["The moments are spins alone, and a site's is that within a sphere whose radius is about 0.4 of its atom's shortest bond.", "A label such as N1 counts that element's sites, in the structure's order.", "r²SCAN binds monovalent Cu in oxides too weakly against divalent Cu and the metal, by about 0.1 eV for each Cu atom in our test against measurement. So it makes Cu₂O unstable against CuO and Cu, though the real one is stable.", "Without a U, the gap in r²SCAN+rVV10 of a compound with moments on an open d shell can be several times too narrow."], "caution": "Some of these results are doubtful; see the notes after them.", "values": {"magnetic_order": "ferromagnetic", "kind_of_order_is_decided_in_this_method": false, "net_moment_μB_per_formula_unit": 1.0, "magnetisation_T": 0.032, "site_moments_μB": {"Cu": 0.69, "N1": 0.03, "N3": 0.06}, "list_of_orders": [{"order": "spins opposed in all of the Cu–Cu pairs at 7.00 Å, none at 7.19 Å and none at 8.22 Å", "energy_meV_per_magnetic_atom": -0.3}, {"order": "spins opposed in half of the Cu–Cu pairs at 7.00 Å, all at 7.19 Å and half at 8.22 Å", "energy_meV_per_magnetic_atom": -0.3}, {"order": "spins opposed in all of the Cu–Cu pairs at 7.00 Å, all at 7.19 Å and half at 8.22 Å", "energy_meV_per_magnetic_atom": -0.2}, {"order": "spins opposed in none of the Cu–Cu pairs at 7.00 Å, none at 7.19 Å and all at 8.22 Å", "energy_meV_per_magnetic_atom": -0.2}, {"order": "parallel spins", "energy_meV_per_magnetic_atom": 0}]}, "structure": {"cell": {"a": 14.635, "b": 14.779, "c": 7.195, "beta": 109.42}, "sites": [["Cu", "4c", 0.25, 0.25, 0], ["Ni", "4e", 0, 0.5166, 0.25], ["C", "8f", 0.0239, 0.1261, 0.5244], ["C", "8f", 0.0352, 0.0331, 0.5598], ["C", "8f", 0.0897, 0.1856, 0.6468], ["C", "8f", 0.0891, 0.3949, 0.8588], ["C", "8f", 0.0918, 0.4294, 0.3581], ["C", "8f", 0.1167, 0.0055, 0.7148], ["C", "8f", 0.1781, 0.0692, 0.8325], ["O", "8f", 0.1928, 0.2036, 0.2656], ["N", "8f", 0.1453, 0.3379, 0.9222], ["N", "8f", 0.1516, 0.3753, 0.4242], ["N", "8f", 0.1645, 0.1585, 0.8027], ["H", "8f", 0.0366, 0.154, 0.0934], ["H", "8f", 0.0817, 0.2577, 0.6213], ["H", "8f", 0.1328, 0.0653, 0.2491], ["H", "8f", 0.177, 0.2611, 0.3141], ["H", "8f", 0.2395, 0.0483, 0.9565], ["H", "8f", 0.2461, 0.1781, 0.3744]], "relaxed_in": "r²SCAN+rVV10", "starting_structure": "a measured one from the Crystallography Open Database"}, "ground_state": {"method": "r²SCAN+rVV10", "program": "dft", "energy_above_hull_meV_per_atom": 246}, "notes_on_the_results": {"notes": ["By their coarse meshes of k-points, the list's energies can be several meV off.", "The lowest orders that were compared lie within 1 meV per magnetic atom of each other, so in this method the crystal would order only below about 10 K, if at all, unless other pairs of spins couple more strongly.", "Its volume ends 5% smaller than in the measured structure from which it began.", "The magnetic order is undecided, since the lowest states are too close to rank with confidence. One of them has opposed spins and no net moment, and the values are for another.", "No state is clearly lower than this one, of those found from nine collinear starts. The list's distances and energies, per Cu, are from rougher runs with fewer k-points, on the structure relaxed from parallel spins. With the full k-points, and relaxed only where that promised a gain, the best other state lies 0.3 meV per Cu lower. That is so slight that parallel spins are shown by convention. The list leaves out further states, from −0.2 up."]}}